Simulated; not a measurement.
{"formula": "La4PtN2", "space_group": "Cmcm", "property": "Bader charges", "method": {"name": "r²SCAN, with Bader's analysis of the density", "program": "our DFT code", "known_error": "In our tests on over 100 crystals, our DFT code's and VASP's mean charges of an element differed by 0.01 e in the median, and by about 0.3 e at most, in perchlorates, where our DFT code's match a calculation with all the electrons."}, "notes": ["Sites are numbered by element in the order of the structure's list, and are given only where an element's atoms differ by 0.05 e or more.", "A Bader charge is not an oxidation state: in a salt it's usually smaller, and in an alloy it also counts how the atoms share the space.", "Our own script averages the atoms' charges, and gives any maximum of the density on a bond between two like atoms of a non-metal or metalloid to those atoms.", "Electrons between the atoms, as in an electride, count as an atom's unless the density has a maximum there.", "The values leave out spin–orbit coupling."], "caution": "The crystal's structure or ground state is in some doubt; see the notes after the results.", "structure": {"cell": {"a": 3.83, "b": 12.618, "c": 13.251}, "sites": [["La", "4a", 0, 0, 0], ["La", "4c", 0, 0.4325, 0.25], ["La", "8f", 0, 0.2714, 0.6091], ["Pt", "4c", 0, 0.1061, 0.25], ["N", "8f", 0, 0.3651, 0.0557]], "relaxed_in": "r²SCAN", "starting_structure": "a calculated one from the Alexandria database"}, "values": {"mean_charges_e": {"La": 1.41, "Pt": -2.01, "N": -1.81}, "charges_of_unlike_sites_e": {"La1": 1.56, "La2": 1.14, "La3": 1.46}, "mean_basin_volumes_Å3": {"La": 23.2, "Pt": 33.4, "N": 16.9}}, "ground_state": {"method": "r²SCAN", "program": "our DFT code", "energy_above_hull_meV_per_atom": 87, "magnetic_order": "ferromagnetic", "kind_of_order_is_decided_in_this_method": false}, "notes_on_the_results": {"notes": ["The remaining notes are on the crystal's structure and ground state.", "The magnetic order is undecided, since a rougher run with opposed spins, which are slight within the atomic spheres, ended near or below parallel spins and wasn't followed up. DFT often gives a metal weak moments that the real one lacks, so this one's may not be real."]}, "run_times": {"this_property": ["Our DFT code, r²SCAN single point with Bader charges, 2 runs (14 atoms, 324 k-points, spin-polarised): 70 s to 2.1 min each on 16 vCPUs (Intel Xeon)."]}}